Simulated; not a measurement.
{"formula": "W", "space_group": "Im-3m", "property": "the elastic constants, and the bulk, shear and Young's moduli", "method": {"name": "small strains, starting from the crystal as relaxed in SCAN", "program": "VASP 6.6.1", "run_in": "SCAN", "as_run": ["VASP strained the relaxed crystal, in SCAN."], "in_general": "The cell is strained slightly along each independent direction, its atoms are relaxed, and the elastic constants are read from the stresses, in the ground state's own method and magnetic order. The moduli are Hill's means for a dense polycrystal at 0 K. They say how a perfect crystal gives at first, and nothing of when it yields or breaks. Our DFT code, VASP or ABINIT gives the forces and stresses, and our own scripts fit the constants to them. Outside our DFT code they also relax the atoms, and they correct VASP's stress for its cutoff."}, "notes": ["VASP strained the relaxed crystal, in SCAN."], "values": {"bulk_modulus_in_GPa": 330, "shear_modulus_in_GPa": 157, "Young's_modulus_in_GPa": 407}, "structure": {"cell": {"a": 3.149}, "sites": [["W", "2a", 0, 0, 0]], "relaxed_in": "SCAN", "starting_structure": "a measured one from the Crystallography Open Database"}, "notes_on_the_results": {"notes": ["Elastic constants in GPa (atoms relaxed under strains of about 2%): C₁₁ = 570, C₁₂ = 210, C₄₄ = 144.", "A polycrystal, by Hill's mean: bulk modulus 330 GPa, shear modulus 157 GPa, Young's modulus 407 GPa, Poisson's ratio 0.29."]}, "run_times": {"this_calculation": ["The learned potential PET-OMat, finite-difference Hessian to precondition DFT's relaxation, 2 runs (1 atom): 1 s each on 4 vCPUs (AMD EPYC).", "VASP, SCAN relaxation in a fixed cell for the elastic constants, 2 runs (1 atom, 30×30×30 k-mesh, 1 step): 4.0 to 4.3 min each on 16 vCPUs (AMD EPYC).", "Together these used 2.2 vCPU-hours."]}}